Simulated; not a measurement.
{"formula": "CaTi2TeO8", "space_group": "C2/m", "property": "band gap", "method": {"name": "HSE06, without phonons or spin–orbit coupling, but for the values that name the coupling", "program": "dft", "known_error": "In our tests on 25 oxides of early transition metals to which it gave 2 to 4 eV, HSE06 missed the measured gap, mostly an edge of absorption, by 0.4 eV on average, and was usually too wide."}, "notes": ["The change that spin–orbit coupling makes to the gap is from HSE06 made self-consistent with it.", "Coordinates of k are in the reciprocal axes of the conventional cell."], "structure": {"cell": {"a": 7.093, "b": 6.32, "c": 6.528, "beta": 96.23}, "sites": [["Ca", "2a", 0, 0, 0], ["Ti", "4i", 0.4516, 0, 0.7687], ["Te", "2c", 0, 0, 0.5], ["O", "4i", 0.2705, 0, 0.5304], ["O", "4i", 0.3267, 0, 0.9899], ["O", "8j", 0.0052, 0.2092, 0.7156]], "relaxed_in": "r²SCAN", "starting_structure": "a calculated one from the Alexandria database"}, "values": {"band_gap_eV": 3.69, "gap_type": "indirect", "valence_top_at": "Γ", "conduction_bottom_at": "zone-boundary point k = (1, 0, 0)", "least_direct_gap_eV": 4.21, "least_direct_gap_at": "Γ", "band_gap_with_spin_orbit_eV": 3.69, "least_direct_gap_with_spin_orbit_eV": 4.21}, "ground_state": {"method": "r²SCAN", "program": "dft", "energy_above_hull_meV_per_atom": 92, "band_gap_eV": 2.58, "band_gap_with_spin_orbit_eV": 2.58, "magnetic_order": "none"}, "run_times": {"this_property": ["HSE06 single point with band energies, 2 runs (12 atoms): 11 s (30 k-points, bands at 2 k-points) and 19 s (75 k-points, bands at 7 k-points) on 16 vCPUs (AMD EPYC).", "HSE06+SOC single point with band energies (12 atoms, 30 k-points, bands at 2 k-points): 50 s on 16 vCPUs (AMD EPYC).", "Together these used 21 vCPU-minutes."]}}